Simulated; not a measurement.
{"formula": "Zr11VO24", "space_group": "P1", "property": "surface energy and band edges", "of": {"face": "(1 1 0)", "terminations": ["2 O, with 4 O at 0.14 Å beneath it as cut", "O, with 2 O at 0.18 Å beneath it as cut"]}, "method": {"name": "r²SCAN+U (U = 1 eV on V) on a slab", "program": "dft"}, "notes": ["The cut breaks 14.1 Zr–O (2.02 to 2.34 Å) and 0.9 V–O (1.74 Å) bonds per nm², for the two new faces together.", "The slab's two sides differ, so its energy and stress are their means, and any pair of numbers is in the order of the terminations.", "With a U, the d or f electrons at a face may have several states, and no other was sought.", "The slab is bare and stoichiometric. A learned potential (PET-OMat) chose its cut.", "The remaining notes are on the crystal's structure and ground state.", "r²SCAN+U can choose the wrong magnetic order, or give one to a crystal that really has none.", "A U can give moments to a compound with one d electron that really has none, as it does the metal SrVO₃, and VO₂, whose ions really pair."], "caution": "Some of these results are doubtful; see the notes after them.", "values": {"mean_surface_energy_J_per_m2": null, "ionisation_energy_eV": null, "electron_affinity_eV": null}, "structure": {"cell": {"a": 6.835, "b": 7.241, "c": 9.508, "alpha": 93.46, "beta": 91.55, "gamma": 115.98}, "sites": [["Zr", "1a", 0, 0, 0], ["Zr", "1a", 0.018, 0.5414, 0.9569], ["Zr", "1a", 0.1313, 0.7771, 0.6467], ["Zr", "1a", 0.1634, 0.3158, 0.598], ["Zr", "1a", 0.3201, 0.6625, 0.3342], ["Zr", "1a", 0.3582, 0.2035, 0.291], ["Zr", "1a", 0.4669, 0.429, 0.975], ["Zr", "1a", 0.6535, 0.3269, 0.6701], ["Zr", "1a", 0.6869, 0.8703, 0.6254], ["Zr", "1a", 0.7953, 0.1084, 0.3061], ["Zr", "1a", 0.8327, 0.6515, 0.2664], ["V", "1a", 0.5311, 0.975, 0.9338], ["O", "1a", 0.0234, 0.4744, 0.7224], ["O", "1a", 0.0295, 0.9896, 0.2237], ["O", "1a", 0.0412, 0.0131, 0.6278], ["O", "1a", 0.065, 0.7137, 0.429], ["O", "1a", 0.0928, 0.6071, 0.1691], ["O", "1a", 0.1229, 0.3113, 0.9755], ["O", "1a", 0.1239, 0.3274, 0.3747], ["O", "1a", 0.0898, 0.8176, 0.8684], ["O", "1a", 0.3631, 0.1315, 0.0457], ["O", "1a", 0.3614, 0.6555, 0.5593], ["O", "1a", 0.3997, 0.3849, 0.7626], ["O", "1a", 0.3912, 0.7131, 0.9545], ["O", "1a", 0.4203, 0.2634, 0.5043], ["O", "1a", 0.445, 0.9673, 0.3042], ["O", "1a", 0.4578, 0.9927, 0.7202], ["O", "1a", 0.4576, 0.4971, 0.2078], ["O", "1a", 0.6901, 0.8108, 0.3881], ["O", "1a", 0.6991, 0.3216, 0.8944], ["O", "1a", 0.7341, 0.0522, 0.09], ["O", "1a", 0.7111, 0.3469, 0.2924], ["O", "1a", 0.7621, 0.9533, 0.84], ["O", "1a", 0.7719, 0.632, 0.6382], ["O", "1a", 0.7868, 0.6613, 0.0436], ["O", "1a", 0.7894, 0.1651, 0.5418]], "relaxed_in": "r²SCAN+U (U = 1 eV on V)", "starting_structure": "a calculated one from the Materials Project", "slab": {"atoms": 180, "thickness_A": 18.6, "surface_cell": {"a": 9.51, "b": 11.94, "gamma": 88.8}}}, "ground_state": {"method": "r²SCAN+U", "program": "dft", "energy_above_hull_meV_per_atom": 21, "magnetic_order": "ferromagnetic", "kind_of_order_is_decided_in_this_method": false}, "notes_on_the_results": {"notes": ["Those differ slightly, which adds to the error of any difference between the runs, and can by itself fail a check.", "As cut, the slab has an electric field inside, from a polar cut or from charge that passes between its sides, and it wasn't relaxed. Another termination of this face needn't have one. Such a field tilts a slab's levels, and makes its energy depend on its thickness. So its figures are unreliable, and none is given as a value.", "The remaining notes are on the crystal's structure and ground state.", "The magnetic order is undecided, since the lowest states are too close to rank with confidence."], "on_the_method": {"known_error": "None applies, since it gives no value."}}, "run_times": {"this_property": ["The learned potential PET-OMat, first guess at the structure, which DFT may not use (36 atoms): 13 s on 4 vCPUs (AMD EPYC).", "The learned potential PET-OMat, screening and relaxations of candidate slabs, 12 runs: from 7 s (at most 96 atoms) to 6.0 min (at most 200 atoms, 12 faces) on 16 vCPUs, summing to 24 min.", "r²SCAN+U single point, 21 runs (spin-polarised): from 26 s (36 atoms, 3×3×3 k-mesh) to 23 min (216 atoms, 6 k-points, cell with vacuum) on 16 vCPUs (AMD EPYC), summing to 2.3 h.", "r²SCAN+U single point, 5 runs (spin-polarised, cell with vacuum): from 24 min (180 atoms, 32 k-points) to 57 min (180 atoms, 30 k-points) on 32 vCPUs, summing to 3.0 h.", "r²SCAN+U relaxation in a fixed cell, 3 runs (spin-polarised): from 84 s (36 atoms, 48 k-points, 6 steps) to 6.2 min (144 atoms, 3 k-points, cell with vacuum, 7 steps) on 16 vCPUs (AMD EPYC), summing to 11 min.", "r²SCAN+U relaxation in a fixed cell (216 atoms, 8 k-points, spin-polarised, cell with vacuum, 7 steps): 25 min on 32 vCPUs (AMD EPYC).", "r²SCAN+U single point with band energies, 2 runs (spin-polarised): 22 s (36 atoms, 18 k-points, bands at 1 k-point) and 19 min (216 atoms, 10 k-points, bands at 11 k-points, cell with vacuum) on 16 vCPUs (AMD EPYC).", "HSE06 single point with band energies (36 atoms, 18 k-points, bands at 2 k-points, spin-polarised): 3.2 min on 16 vCPUs (AMD EPYC).", "HSE06 single point (144 atoms, 3 k-points, spin-polarised, cell with vacuum): 5.4 h on 32 vCPUs (Intel Xeon).", "r²SCAN+U single point, with its SCF unconverged (180 atoms, 6 k-points, spin-polarised, cell with vacuum): 63 min on 32 vCPUs (AMD EPYC).", "r²SCAN+U single point (180 atoms, 6 k-points, spin-polarised, cell with vacuum): 9.3 h on 32 vCPUs (Intel Xeon).", "Together these used 666 vCPU-hours.", "These runs were for 7 cuts of its faces together."]}}